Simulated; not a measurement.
{"formula": "AgSbSe2", "space_group": "C2/c", "property": "effective masses", "method": {"name": "r²SCAN+rVV10 without spin–orbit coupling or phonons, as the bare bands' conductivity masses, averaged over each edge's carriers at 300 K", "program": "The DFT code and BoltzTraP2 26.3.1", "known_error": "In our tests against HSE06 with spin–orbit coupling, r²SCAN's mean masses were 8% off for the electrons of 12 semiconductors and 13% off for the holes of nine, which were mostly too light."}, "notes": ["A carrier's mass is the harmonic mean over directions.", "The distance to the next band is the least at one k-point, among the states within 0.1 eV of the edge.", "Spin–orbit coupling on its heavy atoms can change the masses markedly.", "Coordinates of k are in the reciprocal axes of the conventional cell.", "The remaining notes are on the crystal's structure and ground state.", "r²SCAN+rVV10 puts Cu's and Ag's filled d levels too high, so such a compound's gap is typically 0.6 to 1.1 eV too narrow, and can close."], "structure": {"cell": {"a": 12.857, "b": 4.35, "c": 7.105, "beta": 96.58}, "sites": [["Ag", "4c", 0.25, 0.25, 0], ["Sb", "4e", 0, 0.2101, 0.25], ["Se", "8f", 0.1303, 0.1813, 0.6139]], "relaxed_in": "r²SCAN+rVV10", "starting_structure": "a calculated one from the Alexandria database"}, "values": {"electron_mass_mₑ": 0.33, "electron_masses_by_direction_mₑ": {"along b": 0.24, "at 17° from the normal to the bc plane": 0.35, "at 17° from c": 0.52}, "electron_density_of_states_mass_mₑ": 0.69, "effective_density_of_conduction_states_at_300_K_per_cm3": 1.4e+19, "conduction_bottom_at": "near k = (0.41, 0, −0.44)", "distance_to_the_next_conduction_band_eV": 0.33, "hole_mass_mₑ": 0.33, "hole_masses_by_direction_mₑ": {"at 27° from the normal to the ab plane": 0.25, "along b": 0.33, "along [10−1]": 0.48}, "hole_density_of_states_mass_mₑ": 1.1, "effective_density_of_valence_states_at_300_K_per_cm3": 2.9e+19, "valence_top_at": "near k = (0.36, 0.21, 0.39)", "distance_to_the_next_valence_band_eV": 0.28}, "ground_state": {"method": "r²SCAN+rVV10", "program": "dft", "energy_above_hull_meV_per_atom": 0, "magnetic_order": "none"}, "run_times": {"this_property": ["r²SCAN+rVV10 single point with band energies, 5 runs (8 atoms, 120 k-points): from 8 s (bands at 82 k-points) to 15 s (bands at 287 k-points) on 16 vCPUs (AMD EPYC), summing to 60 s.", "r²SCAN+rVV10 single point with band energies (8 atoms, 120 k-points, bands at 2 k-points): 11 s on 4 vCPUs (AMD EPYC).", "BoltzTraP2, band interpolation and Boltzmann transport (8 atoms, 4 bands, 576 irreducible k-points): 6 s on 4 vCPUs (AMD EPYC).", "Together these used 17 vCPU-minutes."]}}